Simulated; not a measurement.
{"defect": "interstitial O", "place": "3.3 Å inside the electrode from interface 1", "stack": "monoclinic HfO₂(010) between Mo(110) electrodes with 5.6 more O per nm²", "series": ["Interstitial O, in a stack of monoclinic HfO₂(010) between Mo(110) electrodes with 5.6 more O per nm², by its depth", "Interstitial O inside the electrode, for monoclinic HfO₂ between electrodes, by the electrode"], "model": "The clean cell has 255 atoms and an area of 107 Å², with sides of 10.6 and 10.2 Å. It repeats the electrode and the oxide with no vacuum, so it's a shorted capacitor with two interfaces, whose outer planes of metal are 21.5 Å apart. The electrode is 5 atomic planes of bcc Mo(110). It's strained by +2.5% and −1.0% in the plane, to fit the oxide, which has r²SCAN's lattice. The oxide has 6 O atoms beyond its formula for each interface. From interface 1 to 2, its planes of 8 cations have 14, 16, 16, 16, 16, 16, 16 and 14 O atoms before, between and after them. The learned potential PET-MAD annealed its faces from 2200 K, with springs that kept the electrode whole and the layers from mixing. r²SCAN took the lowest of 3 such stacks, tried 14 local disturbances on it (none of the last round lowered it by over 0.06 eV), and relaxed its atoms and period. It is one model, and a real interface has many structures.", "method": "Plane-wave PAW DFT, with waves that fade out about a cutoff of 510 eV and end at 561, a shifted 2×2×1 k-mesh and 0.2 eV of Gaussian smearing, extrapolated to none. The meta-GGA r²SCAN relaxed all the atoms. The screened hybrid HSE06, the meta-GGA LAK and the GGA PBEsol are single points on its structures. Each functional's last run had a search for lower electronic states, and a free spin unless a note says otherwise. A hybrid gives the oxide the widest gap of these, and is the least suited to the metal. The learned potential PET-MAD tried it in 14 voids of this region, and relaxed 23 more starts around the best. r²SCAN relaxed 5 of the resulting forms. Before r²SCAN's lowest form was chosen, another learned potential relaxed 64 distortions of the best so far, and r²SCAN relaxed 2 of the new forms that it gave. The lattice is the clean stack's. Every formation energy includes r²SCAN's step to a 4×4×1 mesh, which is +0.09 eV. The oxide's band edges are its bulk's in the same functional, lined up by the potential at its inner atoms. The cell is neutral, so any charge on the defect comes from the electrodes, whose Fermi level sets it. Every value is for this cell's 9.4 × 10¹³ defects per cm², with no correction to a lone defect. Inside the oxide that density favours smaller charges, lowers a positive defect's levels and raises a negative one's. No value has vibrations or temperature.", "known_errors": "Against 10 measured barriers for electrons, in stacks with stoichiometric interfaces, HSE06 was 1.34 eV off on average (42% of their size), mostly too low. That failed our check, as it did no better between like cases than predicting no change. Against 8 measured barriers for electrons, in stacks with oxidised interfaces, HSE06 was 0.80 eV off on average (25% of their size), mostly too low. That failed our check, as it did no better between like cases than predicting no change. A defect's shift of the barrier had the measured sign in 9 of 9 cases in HSE06, as a median over sites, though 7 of those medians were under 0.1 eV. No formation energy or size of a shift was checked. Where this model's barriers differ from a real gate's, a defect inside the oxide can take another charge there, and its energy differs by about its charge times that. In r²SCAN, doubling the cell's area (at one k-point) lowered the formation energies of charged defects inside the oxide by 0.07 to 0.21 eV in HfO₂ (four cases, averaging 3.5% of their mean size) and by 0.4 to 0.5 eV in SiO₂ (three, 23%). It moved two in amorphous Al₂O₃ by −0.1 and +0.7 eV, the second of which had rebuilt the small cell's glass, and two at an interface by up to 0.06 eV. A harder search, from other random starts, agreed within 0.02 eV in 22 of 23 sampled cases, and lowered one O vacancy in a glass by 1.4 eV (23%). Both used only PET-MAD. Further starts from another learned potential lowered 5 of 50 cases by over 0.1 eV, by a median of 0.4 eV (19%) and up to 4.8, and the method says whether this case had those. No search annealed, so a lower form can still be missed, above all in a glass.", "conventions": "A formation energy exchanges atoms with O₂ molecules. Edges and peaks count from the Fermi level, and the near atoms' places from the defect, with z rising through the oxide from interface 1 to 2. The barrier runs from the Fermi level to the oxide's conduction edge. The bands' shift fades towards a far electrode because the two are shorted. The barrier's shift follows that of the bands back to the nearer interface, and a positive one raises the electrode's effective work function.", "formation_energy_eV": {"HSE06": -0.51, "LAK": -0.66, "r²SCAN": -0.85, "PBEsol": -0.97}, "electron_barrier_of_the_clean_interface_eV": {"HSE06": 1.72, "LAK": 1.47, "r²SCAN": 1.32, "PBEsol": 1.06}, "shift_of_that_barrier_eV": {"HSE06": 0.01, "LAK": 0.01, "r²SCAN": 0.0, "PBEsol": 0.0}, "agreement_of_the_functionals": {"formation_energy": "the same sign in all, with a spread of 0.46 eV, or 62% of its mean size", "shift_of_the_barrier": "within 0.02 eV of zero in all, with a spread of 0.01 eV"}, "relaxed_structure": {"r²SCAN": {"bonds_angstrom": {"O256": {"Mo40": 1.97, "Mo56": 1.98, "Mo39": 2.14, "Mo53": 2.24, "Mo44": 2.31, "Mo57": 2.33}}, "broken_bonds_angstrom": {"Mo40–Mo56": 3.94}, "largest_move_of_a_host_atom_angstrom": {"within 5 Å": 0.42, "beyond": 0.15}, "near_atoms_angstrom": {"O256": [0.0, 0.0, 0.0], "Mo40": [0.89, 1.13, -1.35], "Mo56": [-0.96, -0.87, 1.5], "Mo39": [0.45, -1.75, -1.15], "Mo53": [1.91, -0.06, 1.16], "Mo44": [-2.02, 0.24, -1.09], "Mo57": [-0.57, 1.93, 1.17], "Mo52": [1.65, -2.78, 1.16], "Mo26": [-0.76, -0.73, -3.33], "Mo43": [-2.28, -2.44, -1.06], "Mo35": [3.15, -1.08, -1.14], "Mo54": [2.2, 2.64, 1.07], "Mo45": [-1.75, 2.95, -1.12], "Mo70": [0.64, 1.07, 3.41], "Mo59": [-3.28, 1.21, 1.2], "Mo55": [-1.02, -3.45, 1.07], "Mo69": [0.42, -1.94, 3.34]}}}, "other_minima_without_the_electronic_search": {"r²SCAN": [{"eV_higher": 0.04, "bonded_to": "six Mo"}, {"eV_higher": 0.11, "bonded_to": "six Mo"}, {"eV_higher": 0.14, "bonded_to": "six Mo"}, {"eV_higher": 0.23, "bonded_to": "five Mo"}]}, "electrons": {"HSE06": {"oxide_edges_nearest_the_defect_in_the_clean_stack_eV": {"valence": -3.96, "conduction": 1.72}, "bader_charges": {"O256": -1.32, "Mo40": 0.18, "Mo56": 0.27, "Mo39": 0.2, "Mo53": 0.18, "Mo44": 0.14, "Mo57": 0.2}, "their_changes_from_the_clean_stack": {"Mo40": 0.16, "Mo56": 0.24, "Mo39": 0.19, "Mo53": 0.18, "Mo44": 0.12, "Mo57": 0.13}, "spin_on_the_near_atoms_muB": 0.0, "shift_of_the_oxide's_bands_eV_by_distance_from_that_interface": {"4 Å": 0.01, "8 Å": 0.0, "11 Å": 0.0, "14 Å": 0.0, "17 Å": 0.0}}, "LAK": {"oxide_edges_nearest_the_defect_in_the_clean_stack_eV": {"valence": -3.34, "conduction": 1.47}, "bader_charges": {"O256": -1.31, "Mo40": 0.17, "Mo56": 0.29, "Mo39": 0.19, "Mo53": 0.18, "Mo44": 0.14, "Mo57": 0.2}, "their_changes_from_the_clean_stack": {"Mo40": 0.15, "Mo56": 0.23, "Mo39": 0.18, "Mo53": 0.18, "Mo44": 0.11, "Mo57": 0.12}, "spin_on_the_near_atoms_muB": 0.0, "shift_of_the_oxide's_bands_eV_by_distance_from_that_interface": {"4 Å": 0.01, "8 Å": 0.0, "11 Å": 0.0, "14 Å": 0.0, "17 Å": 0.0}}, "r²SCAN": {"oxide_edges_nearest_the_defect_in_the_clean_stack_eV": {"valence": -3.26, "conduction": 1.32}, "bader_charges": {"O256": -1.29, "Mo40": 0.18, "Mo56": 0.27, "Mo39": 0.2, "Mo53": 0.18, "Mo44": 0.14, "Mo57": 0.19}, "their_changes_from_the_clean_stack": {"Mo40": 0.17, "Mo56": 0.23, "Mo39": 0.19, "Mo53": 0.18, "Mo44": 0.12, "Mo57": 0.13}, "spin_on_the_near_atoms_muB": 0.0, "shift_of_the_oxide's_bands_eV_by_distance_from_that_interface": {"4 Å": 0.01, "8 Å": 0.0, "11 Å": 0.0, "14 Å": -0.01, "17 Å": 0.0}}, "PBEsol": {"oxide_edges_nearest_the_defect_in_the_clean_stack_eV": {"valence": -2.92, "conduction": 1.06}, "bader_charges": {"O256": -1.24, "Mo40": 0.2, "Mo56": 0.25, "Mo39": 0.2, "Mo53": 0.17, "Mo44": 0.14, "Mo57": 0.17}, "their_changes_from_the_clean_stack": {"Mo40": 0.18, "Mo56": 0.23, "Mo39": 0.19, "Mo53": 0.18, "Mo44": 0.13, "Mo57": 0.13}, "spin_on_the_near_atoms_muB": 0.0, "shift_of_the_oxide's_bands_eV_by_distance_from_that_interface": {"4 Å": 0.01, "8 Å": 0.0, "11 Å": 0.0, "14 Å": -0.01, "17 Å": 0.0}}}, "run_times": ["survey of an interstitial's places with the learned potential PET-MAD (256 atoms): 97 s on 16 vCPUs (Intel Xeon).", "search of the defect's forms with the learned potential PET-MAD (256 atoms): 247 s on 16 vCPUs (Intel Xeon).", "relaxation with r²SCAN, 8 runs (255 to 256 atoms): 154 to 708 s each on 16 vCPUs (AMD EPYC, Intel Xeon).", "single point with r²SCAN, 4 runs (255 to 256 atoms): 266 to 1,322 s each on 32 vCPUs (AMD EPYC).", "relaxations with a learned potential, and not DFT (256 atoms): 11 s on one shared H100.", "single point with HSE06 (255 atoms): 253 s on one H100.", "single point with HSE06 (256 atoms): 325 s on one H200.", "single point with LAK, 2 runs (255 to 256 atoms): 1,455 to 1,658 s each on 32 vCPUs (AMD EPYC).", "single point with PBEsol, 2 runs (255 to 256 atoms): 464 to 648 s each on 32 vCPUs (AMD EPYC)."]}